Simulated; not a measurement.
{"formula": "Ra2YbAmO6", "space_group": "Fm-3m", "property": "magnetic ground state among collinear orders", "method": {"name": "r²SCAN", "program": "dft", "known_error": "On compounds of Ce, Yb and the actinides in our tests, it told rightly whether a magnet has a net moment or is an antiferromagnet in 29 of 41, and gave moments to 30 of 43 that have no magnetic order."}, "notes": ["The moments are spins alone, and a site's is that within a sphere whose radius is about 0.4 of its atom's shortest bond.", "Nearly all the compounds of Am and Ra from which the hull is built are copies of like elements' compounds, so a missing competing phase is likelier than usual.", "r²SCAN binds trivalent Yb too weakly, by about 0.6 eV for each Yb atom beyond its usual error, and divalent YbCl₂ by 0.4, in our tests against measurement. It also puts Yb's filled 4f levels too high, which narrows the gap of a compound of divalent Yb or closes it.", "A partly filled 5f shell has several states in r²SCAN, and a calculation can end in one that is up to 0.1 eV per atom above the lowest, with another gap and another ranking of the magnetic orders. In our tests against measurement, r²SCAN bound trivalent americium too weakly, by about 0.8 eV for each Am atom, and tetravalent by 0.4. So it can make americium divalent where it really isn't.", "The moments on americium are the spins alone, without the orbital moment. In trivalent americium, the usual kind, the orbital moment cancels the spin, so americium may really have no moment.", "r²SCAN puts the filled 5f levels of americium too high and the empty ones too low, so the real gap may be much wider than r²SCAN's, as it was by 1.5 to 2 eV in our tests of three dioxides."], "caution": "Some of these results are doubtful; see the notes after them.", "values": {"magnetic_order": "ferrimagnetic", "net_moment_μB_per_formula_unit": 1.0, "magnetisation_T": 0.071, "site_moments_μB": {"Yb": 0.92, "Am": [4.0, -4.0], "O": [0.09, -0.09]}}, "structure": {"cell": {"a": 8.692}, "sites": [["Ra", "8c", 0.25, 0.25, 0.25], ["Yb", "4a", 0, 0, 0], ["Am", "4b", 0.5, 0.5, 0.5], ["O", "24e", 0.2544, 0, 0]], "relaxed_in": "r²SCAN", "starting_structure": "a guess, made by putting other elements into another crystal's structure, with its cell estimated from like compounds, by learned potentials and a fit to DFT's volumes"}, "ground_state": {"method": "r²SCAN", "program": "dft", "energy_above_hull_meV_per_atom": 0}, "notes_on_the_results": {"notes": ["By their coarse meshes of k-points, the list's energies can be several meV off.", "Am spins are opposed in half of the Am–Am pairs at 6.15 Å and in all at 8.69 Å.", "This is the lowest state found from 18 collinear starts. The list's distances and energies, per Yb or Am atom, are from rougher runs with fewer k-points, on one structure close to the final one. With the full k-points, this state lies 17.3 meV per Yb or Am atom below parallel spins. In the list, the state at +123 is a metal.", "This order ends lower than in the list, after a relaxation that strains the crystal by up to 1.4%.", "The starting structure's symmetry leaves electrons in a partly filled degenerate level, so strains that split it were tried too, and led to this state. Parallel spins weren't found with the same distortion, so the small difference between the two may hold more than a coupling of the spins.", "Spin–orbit coupling, which the search of orders leaves out, splits an f shell's levels by itself, so the real crystal may gain nothing by distorting.", "Its bands and formation energy have no values with spin–orbit coupling, since the run with it ended with other moments than the run without, which may or may not be the coupling's doing.", "The sizes of their spin moments in μB with the coupling, and in brackets without it, are: Yb 0.84 (0.93), Am 3.78 (3.99), net 0.91 (1.00) per formula unit."]}}